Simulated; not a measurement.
{"material": "Ta on AlGaSb₂(110)", "family": "semiconductors under one contact", "design": {"semiconductor": "AlGaSb2", "face": "(110)", "contact": "Ta"}, "name": "Ta on AlGaSb₂(110)", "semiconductor": "AlGaSb2", "semiconductor_face": "(110)", "contact": "Ta", "contact_structure": "bcc", "contact_space_group": "Im-3m", "spin": "none, so any magnetic order is left out", "terminating_element": null, "segregated_element": null, "method": "Periodic cells of alternating semiconductor and contact, each with two interfaces and its own orientation of the contact, which takes the strain. The learned potential PET-MAD chose each cell's endings and arrangement. Our DFT code then relaxed all but the semiconductor's middle in r²SCAN (PAW, 480 eV). A barrier joins r²SCAN's Fermi level to the bulk's HSE06 band edges through the electrostatic potential in that middle, with spin–orbit coupling in the valence edge. It and the interface energy are means of the cell's two interfaces. The interface energy is against the bulk semiconductor and the strained contact, whose strain energy is the learned potential's, at the chemical potentials given, which are in the middle of any range that is left free, and against the pure element for any added atoms. That with no reservoir has each cell at the potentials that favour it least, of those that the two crystals allow with the difference between the two mixed elements held as given. A relaxation has settled once its forces are under 0.12 eV/Å and the next step promises under 0.03 eV, or once they are under 0.35 eV/Å and two steps have gained under 0.03 eV.", "check_against_measurements": {"summary": "The calculated electron barriers were compared with 84 published values, for cleanly laid metals and a few silicides on 16 semiconductors, and their difference between two semiconductors under one contact was 0.42 eV off (root mean square), or 0.38 eV without two partly finished cases. Diamond, SiC, GaN and ZnO were then set aside, as their barriers had been 0.6 to 1.2 eV off in separate checks of changing the contact, and on the other eleven it was 0.30 eV off, against 0.58 eV for predicting none, with barriers that were 0.16 eV too low on average, and nearly 0.4 eV on ZnS, ZnTe and CdTe. The difference between two contacts on one III–V crystal was worse than predicting none, and so was that between two nitrides or other such compounds on Si or Ge. On Ge, counting a later comparison, six of the seven contacts that were calculated under 0.35 eV measure 0.49 to 0.60. The ordered alloys, InAs, GaSb, AlSb, AlP, BP, BAs, BeTe, CdSe, the polar faces of CdS, compound contacts on any of these but Si and Ge, hole barriers, interface energies and the effect of changing the face are unchecked.", "properties": {"electron barrier": {"bar": "missed, with an error in a change of 0.42 eV, against a bar of 0.40 and 1.50 for predicting no change, once two partly finished cases are counted", "least_change_taken_as_resolved": "0.45 eV"}}, "failed": {"a barrier's change between two contacts on one III–V crystal": "an error in a change of 0.22 eV, against a bar of 0.40 and 0.17 for predicting no change", "a barrier's change between two nitrides or other such compounds on Si or Ge": "an error in a change of 0.36 eV, against a bar of 0.40 and 0.26 for predicting no change"}}, "notes": ["every interface is clean and at 0 K; the search lets the outer 3 to 4 Å of each crystal mix, which for a reactive metal can take up most or all of the contact, as that may be only 11 Å thick", "the search is short and can miss the lowest arrangement, and the barriers have no image lowering or band bending", "the k-mesh is shifted to leave out the zone's centre, so states at a band's very edge aren't sampled; a negative barrier means that the Fermi level lies in the band, and its size is rough", "VASP supplied the band edges' small steps from the k-mesh to the true extrema, and the spin–orbit shift", "the two mixed elements' chemical potentials differ as the energies of formation of AlSb and GaSb do, or as nearly as the contact allows", "AlGaSb₂ is an ordered crystal, which stands for the alloy with equal parts", "a parent compound's calculated gap is 0.2 to 0.4 eV too narrow, so this crystal's is probably narrower than the real alloy's"], "caution": "Some of these results are doubtful; see the notes after them.", "electron_barrier_eV": 0.33, "hole_barrier_eV": 0.52, "hse06_band_gap_eV": 0.85, "interface_energy_J_per_m2": 0.84, "interface_energy_with_no_reservoir_J_per_m2": 0.85, "values_are": "means over the cells", "cells_without_a_result": 0, "barrier_standard_error_eV": 0.1, "barrier_standard_error_is": "from the 0.14 eV by which such a contact's cells usually scatter", "chemical_potentials_against_the_elements_eV": {"Al": -0.3, "Ga": -0.23, "Sb": -0.23, "Ta": 0.0}, "cells": [{"contact_face": "(211)", "contact_strains_percent": [2.7, -2.4], "area_angstrom2": 107.2, "formula": "Al28Ga28Sb56Ta80", "electron_barrier_eV": 0.31, "hole_barrier_eV": 0.53, "interface_energy_J_per_m2": 0.88, "k_mesh": [4, 2, 1], "largest_force_eV_per_angstrom": 0.059, "relaxation_settled": true, "thickest_mixed_layer_angstrom": 1.8, "contact_atoms": 80, "contact_atoms_over_3.6_angstrom_from_the_semiconductors": 44, "structure_from_the_learned_potential": {"lattice_angstrom": [[4.358, 6.152, 0.0], [-13.075, 6.152, 0.0], [-4.233, -1.618, 42.414]], "species": ["Ta", "Ta", "Ta", "Ta", "Ta", "Ta", "Ta", "Ta", "Ta", "Ta", "Ta", "Ta", "Ta", "Ta", "Ta", "Ta", "Ta", "Ta", "Ta", "Ta", "Ta", "Ta", "Ta", "Ta", "Al", "Al", "Al", "Sb", "Sb", "Sb", "Ta", "Sb", "Ga", "Sb", "Ga", "Ga", "Sb", "Sb", "Ga", "Sb", "Sb", "Sb", "Sb", "Al", "Al", "Al", "Sb", "Al", "Sb", "Ga", "Ga", "Sb", "Ga", "Sb", "Ga", "Sb", "Sb", "Al", "Sb", "Al", "Sb", "Al", "Sb", "Al", "Ga", "Sb", "Ga", "Sb", "Ga", "Sb", "Ga", "Sb", "Sb", "Al", "Sb", "Al", "Sb", "Al", "Sb", "Al", "Ga", "Sb", "Ga", "Sb", "Ga", "Sb", "Ga", "Sb", "Sb", "Al", "Sb", "Al", "Sb", "Al", "Sb", "Al", "Ga", "Sb", "Ga", "Sb", "Ga", "Sb", "Ga", "Sb", "Sb", "Sb", "Al", "Al", "Al", "Al", "Sb", "Sb", "Ga", "Sb", "Sb", "Ga", "Sb", "Ga", "Ga", "Sb", "Al", "Sb", "Sb", "Sb", "Al", "Sb", "Al", "Sb", "Ta", "Ga", "Sb", "Sb", "Al", "Al", "Ga", "Ga", "Ta", "Ta", "Ta", "Ta", "Ta", "Ta", "Sb", "Ga", "Ta", "Ta", "Ta", "Ta", "Ta", "Ta", "Ta", "Ta", "Ta", "Ta", "Ta", "Ta", "Ta", "Ta", "Ta", "Ta", "Ta", "Ta", "Ta", "Ta", "Ta", "Ta", "Ta", "Ta", "Ta", "Ta", "Ta", "Ta", "Ta", "Ta", "Ta", "Ta", "Ta", "Ta", "Ta", "Ta", "Ta", "Ta", "Ta", "Ta", "Ta", "Ta", "Ta", "Ta", "Ta", "Ta", "Ta", "Ta"], "cartesian_positions_angstrom": [[-1.963, 3.422, -17.822], [0.767, 4.192, -17.81], [-9.577, 11.09, -17.798], [-4.695, 2.64, -17.779], [-11.198, 5.704, -17.76], [-5.766, 7.234, -17.717], [-3.057, 8.022, -17.722], [-8.488, 6.468, -17.696], [2.029, 6.995, -16.592], [-0.718, 6.24, -16.535], [0.395, 1.618, -16.548], [-7.231, 9.274, -16.505], [-9.976, 8.53, -16.508], [-6.16, 4.684, -16.482], [-4.522, 10.083, -16.452], [-3.389, 5.477, -16.413], [-3.603, 2.943, -15.133], [-4.809, 7.552, -15.09], [-0.906, 3.709, -15.124], [1.802, 4.512, -15.113], [-10.183, 6.017, -15.056], [-8.516, 11.431, -15.06], [-2.056, 8.289, -14.957], [-7.497, 6.785, -14.906], [-1.344, 1.09, -14.147], [1.216, 1.929, -14.066], [-6.478, 9.668, -14.02], [-5.186, 4.896, -13.877], [0.231, 6.651, -13.893], [-9.186, 8.951, -13.86], [-2.471, 5.723, -13.816], [-8.191, 4.025, -13.715], [0.476, 4.254, -12.602], [-2.185, 3.114, -12.518], [-8.44, 11.751, -12.419], [-8.794, 6.27, -12.176], [-6.436, 7.748, -12.033], [-2.092, 7.755, -11.946], [-4.294, 6.243, -11.659], [-11.111, 7.491, -11.54], [-8.704, 4.668, -9.915], [-8.796, 10.744, -9.897], [0.089, 4.67, -9.883], [-6.563, 9.316, -9.81], [-2.138, 3.228, -9.782], [-2.218, 9.247, -9.75], [-4.404, 4.611, -9.626], [2.141, 3.066, -9.553], [-2.14, 1.557, -7.692], [-8.718, 12.266, -7.672], [-8.682, 6.108, -7.655], [-6.557, 7.727, -7.659], [0.03, 6.199, -7.64], [-2.19, 7.674, -7.624], [-4.396, 6.207, -7.537], [-10.874, 7.589, -7.518], [-8.716, 4.62, -5.448], [-6.537, 9.228, -5.448], [-4.358, 4.62, -5.448], [-6.537, 3.076, -5.448], [-8.716, 10.772, -5.448], [2.179, 3.076, -5.448], [0.0, 4.62, -5.448], [-2.179, 3.076, -5.448], [-8.716, 6.152, -3.269], [-6.537, 7.684, -3.269], [-4.358, 6.152, -3.269], [-2.179, 7.684, -3.269], [4.358, 6.152, -3.269], [-10.896, 7.684, -3.269], [0.0, 6.152, -3.269], [-2.179, 1.532, -3.269], [-8.716, 4.62, -1.09], [-6.537, 9.228, -1.09], [-4.358, 4.62, -1.09], [-6.537, 3.076, -1.09], [-8.716, 10.772, -1.09], [2.179, 3.076, -1.09], [0.0, 4.62, -1.09], [-2.179, 3.076, -1.09], [-8.716, 6.152, 1.09], [-6.537, 7.684, 1.09], [-4.358, 6.152, 1.09], [-2.179, 7.684, 1.09], [4.358, 6.152, 1.09], [-10.896, 7.684, 1.09], [0.0, 6.152, 1.09], [-2.179, 1.532, 1.09], [-8.716, 4.62, 3.269], [-6.537, 9.228, 3.269], [-4.358, 4.62, 3.269], [-6.537, 3.076, 3.269], [-8.716, 10.772, 3.269], [2.179, 3.076, 3.269], [0.0, 4.62, 3.269], [-2.179, 3.076, 3.269], [-8.716, 6.152, 5.448], [-6.537, 7.684, 5.448], [-4.358, 6.152, 5.448], [-2.179, 7.684, 5.448], [4.358, 6.152, 5.448], [-10.896, 7.684, 5.448], [0.0, 6.152, 5.448], [-2.179, 1.532, 5.448], [-8.711, 4.566, 7.578], [-8.734, 10.726, 7.586], [2.128, 3.119, 7.595], [-2.166, 3.089, 7.595], [-6.551, 9.214, 7.608], [-2.165, 9.204, 7.645], [-0.025, 4.671, 7.68], [-4.353, 4.613, 7.685], [-8.728, 6.2, 9.644], [-10.933, 7.643, 9.731], [-2.058, 1.496, 9.726], [-8.643, 12.147, 9.816], [-6.541, 7.701, 9.813], [0.056, 6.275, 9.839], [-4.362, 6.198, 9.858], [-2.181, 7.755, 9.908], [-2.198, 3.362, 11.581], [-8.76, 10.334, 11.798], [-8.972, 4.58, 11.807], [-0.201, 5.024, 12.166], [-2.368, 9.299, 12.161], [-4.487, 4.666, 12.207], [-6.509, 8.771, 12.273], [-11.091, 7.613, 12.63], [-6.801, 11.296, 13.809], [-5.961, 6.81, 13.818], [-2.846, 7.266, 13.847], [-1.755, 2.396, 13.998], [1.051, 3.554, 14.059], [-0.232, 8.309, 14.091], [-8.479, 5.866, 14.113], [-9.514, 10.82, 14.27], [-0.489, 5.739, 15.018], [-5.982, 4.293, 14.998], [-4.244, 9.513, 15.003], [-3.234, 4.801, 15.051], [-9.782, 8.056, 15.127], [0.546, 1.038, 15.184], [-7.012, 8.94, 15.422], [2.173, 6.385, 15.635], [-4.643, 7.066, 16.345], [-10.077, 5.491, 16.45], [-0.757, 3.26, 16.488], [-7.356, 6.259, 16.47], [-1.875, 7.824, 16.459], [1.927, 3.91, 16.546], [-3.538, 2.442, 16.526], [-8.466, 10.993, 16.668], [-4.989, 4.543, 17.704], [-7.699, 3.71, 17.73], [-2.257, 5.285, 17.731], [-11.491, 7.571, 17.844], [0.46, 6.034, 17.814], [-8.775, 8.347, 17.855], [-5.983, 9.121, 17.987], [-1.132, 0.737, 18.022], [-3.681, 7.352, 19.12], [-6.402, 6.573, 19.159], [-0.961, 8.134, 19.144], [2.867, 4.259, 19.243], [-9.112, 5.795, 19.172], [0.138, 3.515, 19.214], [-7.476, 11.202, 19.259], [-2.601, 2.775, 19.176], [-4.06, 4.822, 20.49], [-6.76, 4.043, 20.505], [-1.338, 5.593, 20.498], [-10.552, 7.863, 20.581], [-5.1, 9.42, 20.598], [-0.204, 0.968, 20.632], [-7.841, 8.631, 20.574], [1.399, 6.347, 20.537], [-4.414, 2.274, 21.866], [-2.774, 7.662, 21.861], [-1.686, 3.047, 21.887], [-10.92, 5.327, 21.951], [-5.49, 6.871, 21.894], [-9.29, 10.701, 21.951], [-8.199, 6.091, 21.922], [1.057, 3.794, 21.915], [-0.414, 5.869, 23.201], [-3.146, 5.109, 23.2], [2.313, 6.63, 23.247], [-6.939, 8.928, 23.285], [-5.865, 4.338, 23.21], [-9.656, 8.152, 23.278], [-4.213, 9.712, 23.289], [0.687, 1.237, 23.27]]}, "structure_relaxed_in_r2scan": {"lattice_angstrom": [[4.358, 6.152, 0.0], [-13.075, 6.152, 0.0], [-4.336, -1.668, 42.395]], "species": ["Ta", "Ta", "Ta", "Ta", "Ta", "Ta", "Ta", "Ta", "Ta", "Ta", "Ta", "Ta", "Ta", "Ta", "Ta", "Ta", "Ta", "Ta", "Ta", "Ta", "Ta", "Ta", "Ta", "Ta", "Al", "Al", "Al", "Sb", "Sb", "Sb", "Ta", "Sb", "Ga", "Sb", "Ga", "Ga", "Sb", "Sb", "Ga", "Sb", "Sb", "Sb", "Sb", "Al", "Al", "Al", "Sb", "Al", "Sb", "Ga", "Ga", "Sb", "Ga", "Sb", "Ga", "Sb", "Sb", "Al", "Sb", "Al", "Sb", "Al", "Sb", "Al", "Ga", "Sb", "Ga", "Sb", "Ga", "Sb", "Ga", "Sb", "Sb", "Al", "Sb", "Al", "Sb", "Al", "Sb", "Al", "Ga", "Sb", "Ga", "Sb", "Ga", "Sb", "Ga", "Sb", "Sb", "Al", "Sb", "Al", "Sb", "Al", "Sb", "Al", "Ga", "Sb", "Ga", "Sb", "Ga", "Sb", "Ga", "Sb", "Sb", "Sb", "Al", "Al", "Al", "Al", "Sb", "Sb", "Ga", "Sb", "Sb", "Ga", "Sb", "Ga", "Ga", "Sb", "Al", "Sb", "Sb", "Sb", "Al", "Sb", "Al", "Sb", "Ta", "Ga", "Sb", "Sb", "Al", "Al", "Ga", "Ga", "Ta", "Ta", "Ta", "Ta", "Ta", "Ta", "Sb", "Ga", "Ta", "Ta", "Ta", "Ta", "Ta", "Ta", "Ta", "Ta", "Ta", "Ta", "Ta", "Ta", "Ta", "Ta", "Ta", "Ta", "Ta", "Ta", "Ta", "Ta", "Ta", "Ta", "Ta", "Ta", "Ta", "Ta", "Ta", "Ta", "Ta", "Ta", "Ta", "Ta", "Ta", "Ta", "Ta", "Ta", "Ta", "Ta", "Ta", "Ta", "Ta", "Ta", "Ta", "Ta", "Ta", "Ta", "Ta", "Ta"], "cartesian_positions_angstrom": [[-1.93, 3.413, -17.848], [0.801, 4.182, -17.865], [-9.548, 11.098, -17.836], [-4.672, 2.624, -17.816], [-11.174, 5.697, -17.796], [-5.757, 7.229, -17.731], [-3.052, 8.01, -17.716], [-8.47, 6.461, -17.733], [2.032, 6.985, -16.569], [-0.717, 6.224, -16.573], [0.405, 1.599, -16.554], [-7.2, 9.26, -16.484], [-9.961, 8.519, -16.534], [-6.166, 4.642, -16.513], [-4.516, 10.063, -16.43], [-3.395, 5.456, -16.428], [-3.577, 2.925, -15.15], [-4.81, 7.55, -15.067], [-0.889, 3.709, -15.142], [1.818, 4.476, -15.148], [-10.185, 6.003, -15.053], [-8.515, 11.43, -15.082], [-2.066, 8.292, -14.931], [-7.49, 6.754, -14.937], [-1.328, 1.094, -14.099], [1.244, 1.928, -14.097], [-6.49, 9.654, -13.966], [-5.166, 4.883, -13.908], [0.277, 6.578, -13.962], [-9.152, 8.92, -13.889], [-2.458, 5.731, -13.841], [-8.23, 4.026, -13.668], [0.543, 4.132, -12.616], [-2.172, 3.14, -12.508], [-8.465, 11.756, -12.418], [-8.735, 6.26, -12.104], [-6.452, 7.746, -11.998], [-2.008, 7.698, -11.924], [-4.267, 6.313, -11.646], [-11.073, 7.474, -11.604], [-8.735, 4.678, -9.861], [-8.842, 10.738, -9.912], [0.062, 4.742, -9.894], [-6.596, 9.322, -9.795], [-2.138, 3.271, -9.751], [-2.257, 9.233, -9.753], [-4.431, 4.614, -9.644], [2.081, 3.07, -9.591], [-2.154, 1.557, -7.677], [-8.737, 12.258, -7.685], [-8.703, 6.135, -7.632], [-6.562, 7.724, -7.642], [0.027, 6.19, -7.629], [-2.189, 7.673, -7.612], [-4.397, 6.201, -7.553], [-10.901, 7.605, -7.535], [-8.716, 4.62, -5.448], [-6.537, 9.228, -5.448], [-4.358, 4.62, -5.448], [-6.537, 3.076, -5.448], [-8.716, 10.772, -5.448], [2.179, 3.076, -5.448], [0.0, 4.62, -5.448], [-2.179, 3.076, -5.448], [-8.716, 6.152, -3.269], [-6.537, 7.684, -3.269], [-4.358, 6.152, -3.269], [-2.179, 7.684, -3.269], [4.358, 6.152, -3.269], [-10.896, 7.684, -3.269], [0.0, 6.152, -3.269], [-2.179, 1.532, -3.269], [-8.716, 4.62, -1.09], [-6.537, 9.228, -1.09], [-4.358, 4.62, -1.09], [-6.537, 3.076, -1.09], [-8.716, 10.772, -1.09], [2.179, 3.076, -1.09], [0.0, 4.62, -1.09], [-2.179, 3.076, -1.09], [-8.716, 6.152, 1.09], [-6.537, 7.684, 1.09], [-4.358, 6.152, 1.09], [-2.179, 7.684, 1.09], [4.358, 6.152, 1.09], [-10.896, 7.684, 1.09], [0.0, 6.152, 1.09], [-2.179, 1.532, 1.09], [-8.716, 4.62, 3.269], [-6.537, 9.228, 3.269], [-4.358, 4.62, 3.269], [-6.537, 3.076, 3.269], [-8.716, 10.772, 3.269], [2.179, 3.076, 3.269], [0.0, 4.62, 3.269], [-2.179, 3.076, 3.269], [-8.716, 6.152, 5.448], [-6.537, 7.684, 5.448], [-4.358, 6.152, 5.448], [-2.179, 7.684, 5.448], [4.358, 6.152, 5.448], [-10.896, 7.684, 5.448], [0.0, 6.152, 5.448], [-2.179, 1.532, 5.448], [-8.699, 4.582, 7.582], [-8.714, 10.78, 7.596], [2.171, 3.139, 7.599], [-2.148, 3.103, 7.595], [-6.55, 9.237, 7.605], [-2.144, 9.225, 7.634], [0.006, 4.684, 7.673], [-4.331, 4.639, 7.672], [-8.688, 6.173, 9.684], [-10.855, 7.667, 9.746], [-2.028, 1.553, 9.74], [-8.594, 12.221, 9.827], [-6.53, 7.702, 9.777], [0.108, 6.294, 9.819], [-4.338, 6.224, 9.848], [-2.136, 7.757, 9.871], [-2.171, 3.442, 11.59], [-8.769, 10.345, 11.727], [-8.908, 4.509, 11.825], [-0.178, 5.098, 12.173], [-2.278, 9.249, 12.135], [-4.469, 4.703, 12.198], [-6.518, 8.78, 12.236], [-11.018, 7.557, 12.663], [-6.824, 11.238, 13.83], [-5.912, 6.819, 13.801], [-2.891, 7.297, 13.85], [-1.753, 2.425, 14.002], [1.084, 3.528, 13.996], [-0.245, 8.271, 14.033], [-8.478, 5.942, 14.054], [-9.548, 10.852, 14.186], [-0.485, 5.714, 15.041], [-5.953, 4.289, 14.993], [-4.199, 9.575, 15.05], [-3.243, 4.819, 15.059], [-9.748, 8.082, 15.143], [0.579, 1.029, 15.187], [-6.98, 8.904, 15.439], [2.202, 6.394, 15.602], [-4.648, 7.074, 16.354], [-10.079, 5.483, 16.457], [-0.769, 3.243, 16.486], [-7.342, 6.242, 16.466], [-1.894, 7.815, 16.465], [1.918, 3.895, 16.529], [-3.549, 2.441, 16.507], [-8.47, 10.973, 16.633], [-5.004, 4.522, 17.723], [-7.678, 3.713, 17.778], [-2.268, 5.259, 17.754], [-11.482, 7.552, 17.872], [0.456, 6.037, 17.802], [-8.779, 8.341, 17.848], [-5.981, 9.132, 17.996], [-1.132, 0.725, 18.02], [-3.697, 7.32, 19.13], [-6.411, 6.546, 19.174], [-0.997, 8.102, 19.14], [2.853, 4.228, 19.246], [-9.114, 5.775, 19.177], [0.117, 3.485, 19.198], [-7.489, 11.192, 19.272], [-2.632, 2.752, 19.178], [-4.102, 4.784, 20.477], [-6.798, 4.001, 20.502], [-1.381, 5.544, 20.489], [-10.582, 7.843, 20.57], [-5.135, 9.392, 20.583], [-0.225, 0.935, 20.618], [-7.864, 8.617, 20.575], [1.362, 6.314, 20.51], [-4.47, 2.223, 21.847], [-2.831, 7.603, 21.843], [-1.736, 3.008, 21.867], [-10.956, 5.299, 21.936], [-5.545, 6.836, 21.881], [-9.327, 10.674, 21.945], [-8.241, 6.069, 21.917], [1.013, 3.765, 21.889], [-0.465, 5.819, 23.176], [-3.214, 5.061, 23.181], [2.258, 6.59, 23.196], [-7.006, 8.888, 23.269], [-5.926, 4.294, 23.196], [-9.72, 8.118, 23.266], [-4.281, 9.67, 23.264], [0.639, 1.199, 23.235]]}}, {"contact_face": "(100)", "contact_strains_percent": [-1.1, -6.9], "area_angstrom2": 80.4, "formula": "Al21Ga19Sb41Ta65", "electron_barrier_eV": 0.35, "hole_barrier_eV": 0.5, "interface_energy_J_per_m2": 0.8, "rough_electron_barriers_at_the_semiconductors_upper_and_lower_faces_from_the_field_in_its_middle_eV": [0.44, 0.26], "k_mesh": [4, 2, 1], "largest_force_eV_per_angstrom": 0.098, "relaxation_settled": true, "thickest_mixed_layer_angstrom": 0.2, "contact_atoms": 65, "contact_atoms_over_3.6_angstrom_from_the_semiconductors": 39, "structure_from_the_learned_potential": {"lattice_angstrom": [[0.0, 6.152, 0.0], [-13.075, 0.0, 0.0], [2.713, 1.689, 42.626]], "species": ["Ta", "Ta", "Ta", "Ta", "Ta", "Ta", "Ta", "Ta", "Ta", "Ta", "Ta", "Ta", "Ta", "Ta", "Ta", "Ta", "Al", "Al", "Al", "Sb", "Ta", "Sb", "Sb", "Sb", "Sb", "Sb", "Sb", "Ga", "Ga", "Ga", "Al", "Sb", "Sb", "Sb", "Al", "Al", "Sb", "Sb", "Sb", "Ga", "Ga", "Ga", "Sb", "Al", "Sb", "Al", "Sb", "Al", "Ga", "Sb", "Ga", "Sb", "Ga", "Sb", "Sb", "Al", "Sb", "Al", "Sb", "Al", "Ga", "Sb", "Ga", "Sb", "Ga", "Sb", "Sb", "Al", "Sb", "Al", "Sb", "Al", "Ga", "Sb", "Ga", "Sb", "Ga", "Sb", "Sb", "Sb", "Al", "Al", "Sb", "Al", "Ga", "Ga", "Ga", "Sb", "Sb", "Sb", "Sb", "Sb", "Sb", "Al", "Al", "Sb", "Al", "Ga", "Ta", "Ta", "Ta", "Ta", "Ta", "Ta", "Ta", "Ta", "Ta", "Ta", "Ta", "Ta", "Ta", "Ta", "Ta", "Ta", "Ta", "Ta", "Ta", "Ta", "Ta", "Ta", "Ta", "Ta", "Ta", "Ta", "Ta", "Ta", "Ta", "Ta", "Ta", "Ta", "Ta", "Ta", "Ta", "Ta", "Ta", "Ta", "Ta", "Ta", "Ta", "Ta", "Ta", "Ta", "Ta", "Ta", "Ta", "Ta"], "cartesian_positions_angstrom": [[0.01, 5.003, -18.085], [-3.235, 5.008, -18.04], [-9.818, 5.008, -18.038], [-3.215, 1.927, -18.032], [-9.836, 1.928, -18.029], [-6.526, 1.936, -17.999], [0.011, 1.927, -17.994], [-6.527, 5.002, -17.958], [-4.791, 3.422, -16.286], [-8.258, 3.423, -16.285], [-4.819, 0.445, -16.289], [-8.231, 0.445, -16.284], [-11.487, 3.506, -16.269], [-1.568, 3.506, -16.27], [-11.489, 0.351, -16.245], [-1.561, 0.35, -16.246], [-6.522, 1.978, -14.652], [-3.071, 1.941, -14.61], [-9.98, 1.944, -14.609], [-6.524, 4.978, -14.613], [0.013, 1.902, -14.493], [-3.317, 5.01, -14.372], [-9.735, 5.008, -14.369], [-13.065, 4.956, -14.272], [-2.125, 1.708, -12.02], [-10.929, 1.713, -12.021], [-6.528, 1.385, -12.02], [-4.201, 6.103, -11.935], [-8.857, 6.105, -11.938], [0.011, 0.087, -11.915], [-6.535, 3.007, -9.881], [-4.357, 4.563, -9.781], [-8.708, 4.567, -9.782], [0.005, 4.682, -9.774], [-2.15, 3.124, -9.769], [-10.916, 3.126, -9.768], [-6.533, 1.551, -7.646], [-10.887, 1.542, -7.633], [-2.18, 1.541, -7.632], [-4.37, 6.152, -7.623], [-8.699, 6.153, -7.623], [0.003, 0.038, -7.584], [-8.716, 4.62, -5.448], [-10.896, 3.076, -5.448], [-4.358, 4.62, -5.448], [-6.537, 3.076, -5.448], [0.0, 4.62, -5.448], [-2.179, 3.076, -5.448], [-8.716, 0.0, -3.269], [-10.896, 1.532, -3.269], [-4.358, 0.0, -3.269], [-6.537, 1.532, -3.269], [0.0, 0.0, -3.269], [-2.179, 1.532, -3.269], [-8.716, 4.62, -1.09], [-10.896, 3.076, -1.09], [-4.358, 4.62, -1.09], [-6.537, 3.076, -1.09], [0.0, 4.62, -1.09], [-2.179, 3.076, -1.09], [-8.716, 0.0, 1.09], [-10.896, 1.532, 1.09], [-4.358, 0.0, 1.09], [-6.537, 1.532, 1.09], [0.0, 0.0, 1.09], [-2.179, 1.532, 1.09], [-8.716, 4.62, 3.269], [-10.896, 3.076, 3.269], [-4.358, 4.62, 3.269], [-6.537, 3.076, 3.269], [0.0, 4.62, 3.269], [-2.179, 3.076, 3.269], [-8.716, 0.0, 5.448], [-10.896, 1.532, 5.448], [-4.358, 0.0, 5.448], [-6.537, 1.532, 5.448], [0.0, 0.0, 5.448], [-2.179, 1.532, 5.448], [-4.351, 4.541, 7.581], [-0.018, 4.544, 7.583], [-6.569, 3.113, 7.596], [-10.879, 3.113, 7.598], [-8.722, 4.675, 7.661], [-2.184, 2.988, 7.679], [-4.482, 6.122, 9.675], [-12.96, 6.12, 9.681], [-8.72, 0.179, 9.767], [-6.495, 1.686, 9.827], [-10.946, 1.685, 9.83], [-2.183, 1.399, 9.839], [-5.357, 5.131, 12.194], [-12.08, 5.133, 12.202], [-8.717, 5.181, 12.229], [-5.559, 2.085, 12.415], [-11.885, 2.086, 12.419], [-2.182, 5.086, 12.451], [-2.187, 2.074, 12.465], [-8.722, 2.064, 12.77], [-3.877, 0.562, 14.166], [-0.499, 0.566, 14.167], [-7.055, 0.495, 14.184], [-3.892, 3.541, 14.172], [-10.386, 0.494, 14.184], [-0.484, 3.539, 14.175], [-10.361, 3.671, 14.184], [-7.083, 3.671, 14.184], [-8.72, 2.079, 15.861], [-2.187, 5.134, 15.86], [-2.188, 2.064, 15.908], [-11.972, 2.072, 15.943], [-5.471, 2.073, 15.947], [-12.003, 5.146, 15.952], [-8.72, 5.159, 15.955], [-5.442, 5.146, 15.955], [-0.564, 0.529, 17.636], [-10.351, 0.545, 17.644], [-7.088, 0.545, 17.648], [-3.808, 0.529, 17.641], [-0.561, 3.608, 17.636], [-10.348, 3.608, 17.644], [-7.092, 3.608, 17.648], [-3.811, 3.608, 17.64], [-2.185, 5.148, 19.394], [-11.997, 5.151, 19.385], [-8.715, 5.154, 19.387], [-5.442, 5.151, 19.397], [-2.186, 2.072, 19.389], [-11.994, 2.073, 19.384], [-8.714, 2.075, 19.394], [-5.445, 2.075, 19.396], [-3.813, 3.614, 21.152], [-0.552, 3.613, 21.132], [-10.353, 3.615, 21.111], [-7.077, 3.616, 21.136], [-3.813, 0.539, 21.144], [-0.557, 0.538, 21.133], [-10.353, 0.538, 21.12], [-7.073, 0.539, 21.137], [-5.44, 2.077, 22.902], [-2.186, 2.077, 22.901], [-11.982, 2.084, 22.86], [-8.719, 2.085, 22.862], [-5.442, 5.158, 22.9], [-2.184, 5.157, 22.899], [-11.983, 5.146, 22.862], [-8.72, 5.146, 22.864]]}, "structure_relaxed_in_r2scan": {"lattice_angstrom": [[0.0, 6.152, 0.0], [-13.075, 0.0, 0.0], [2.715, 1.7, 42.67]], "species": ["Ta", "Ta", "Ta", "Ta", "Ta", "Ta", "Ta", "Ta", "Ta", "Ta", "Ta", "Ta", "Ta", "Ta", "Ta", "Ta", "Al", "Al", "Al", "Sb", "Ta", "Sb", "Sb", "Sb", "Sb", "Sb", "Sb", "Ga", "Ga", "Ga", "Al", "Sb", "Sb", "Sb", "Al", "Al", "Sb", "Sb", "Sb", "Ga", "Ga", "Ga", "Sb", "Al", "Sb", "Al", "Sb", "Al", "Ga", "Sb", "Ga", "Sb", "Ga", "Sb", "Sb", "Al", "Sb", "Al", "Sb", "Al", "Ga", "Sb", "Ga", "Sb", "Ga", "Sb", "Sb", "Al", "Sb", "Al", "Sb", "Al", "Ga", "Sb", "Ga", "Sb", "Ga", "Sb", "Sb", "Sb", "Al", "Al", "Sb", "Al", "Ga", "Ga", "Ga", "Sb", "Sb", "Sb", "Sb", "Sb", "Sb", "Al", "Al", "Sb", "Al", "Ga", "Ta", "Ta", "Ta", "Ta", "Ta", "Ta", "Ta", "Ta", "Ta", "Ta", "Ta", "Ta", "Ta", "Ta", "Ta", "Ta", "Ta", "Ta", "Ta", "Ta", "Ta", "Ta", "Ta", "Ta", "Ta", "Ta", "Ta", "Ta", "Ta", "Ta", "Ta", "Ta", "Ta", "Ta", "Ta", "Ta", "Ta", "Ta", "Ta", "Ta", "Ta", "Ta", "Ta", "Ta", "Ta", "Ta", "Ta", "Ta"], "cartesian_positions_angstrom": [[0.004, 4.994, -18.09], [-3.246, 4.997, -18.036], [-9.817, 4.998, -18.038], [-3.216, 1.912, -18.004], [-9.847, 1.917, -18.005], [-6.529, 1.908, -18.012], [0.004, 1.905, -18.009], [-6.53, 4.984, -17.979], [-4.82, 3.386, -16.308], [-8.239, 3.385, -16.309], [-4.866, 0.462, -16.282], [-8.197, 0.462, -16.286], [-11.499, 3.532, -16.265], [-1.567, 3.53, -16.265], [-11.485, 0.323, -16.236], [-1.581, 0.321, -16.234], [-6.531, 1.986, -14.562], [-3.086, 1.957, -14.628], [-9.978, 1.958, -14.632], [-6.532, 4.913, -14.479], [0.006, 1.897, -14.482], [-3.369, 5.016, -14.367], [-9.695, 5.013, -14.372], [-13.07, 4.948, -14.266], [-2.134, 1.711, -12.043], [-10.933, 1.71, -12.046], [-6.534, 1.387, -11.968], [-4.209, 6.116, -11.916], [-8.858, 6.115, -11.918], [0.004, 0.09, -11.894], [-6.535, 3.039, -9.872], [-4.351, 4.579, -9.775], [-8.719, 4.578, -9.776], [0.003, 4.68, -9.768], [-2.154, 3.115, -9.784], [-10.916, 3.114, -9.785], [-6.536, 1.548, -7.646], [-10.894, 1.535, -7.632], [-2.177, 1.535, -7.631], [-4.367, 6.157, -7.624], [-8.705, 6.158, -7.624], [0.002, 0.032, -7.584], [-8.716, 4.62, -5.448], [-10.896, 3.076, -5.448], [-4.358, 4.62, -5.448], [-6.537, 3.076, -5.448], [0.0, 4.62, -5.448], [-2.179, 3.076, -5.448], [-8.716, 0.0, -3.269], [-10.896, 1.532, -3.269], [-4.358, 0.0, -3.269], [-6.537, 1.532, -3.269], [0.0, 0.0, -3.269], [-2.179, 1.532, -3.269], [-8.716, 4.62, -1.09], [-10.896, 3.076, -1.09], [-4.358, 4.62, -1.09], [-6.537, 3.076, -1.09], [0.0, 4.62, -1.09], [-2.179, 3.076, -1.09], [-8.716, 0.0, 1.09], [-10.896, 1.532, 1.09], [-4.358, 0.0, 1.09], [-6.537, 1.532, 1.09], [0.0, 0.0, 1.09], [-2.179, 1.532, 1.09], [-8.716, 4.62, 3.269], [-10.896, 3.076, 3.269], [-4.358, 4.62, 3.269], [-6.537, 3.076, 3.269], [0.0, 4.62, 3.269], [-2.179, 3.076, 3.269], [-8.716, 0.0, 5.448], [-10.896, 1.532, 5.448], [-4.358, 0.0, 5.448], [-6.537, 1.532, 5.448], [0.0, 0.0, 5.448], [-2.179, 1.532, 5.448], [-4.355, 4.554, 7.572], [-0.009, 4.554, 7.571], [-6.562, 3.111, 7.606], [-10.875, 3.112, 7.606], [-8.718, 4.691, 7.667], [-2.182, 3.02, 7.659], [-4.481, 6.142, 9.651], [-12.962, 6.144, 9.65], [-8.72, 0.198, 9.786], [-6.476, 1.704, 9.847], [-10.965, 1.703, 9.845], [-2.185, 1.407, 9.785], [-5.328, 5.122, 12.192], [-12.118, 5.122, 12.188], [-8.723, 5.198, 12.244], [-5.61, 2.095, 12.456], [-11.832, 2.097, 12.453], [-2.188, 5.003, 12.312], [-2.191, 2.08, 12.374], [-8.726, 2.082, 12.886], [-3.838, 0.572, 14.14], [-0.537, 0.573, 14.131], [-7.068, 0.463, 14.204], [-3.87, 3.489, 14.17], [-10.382, 0.461, 14.205], [-0.502, 3.489, 14.165], [-10.357, 3.741, 14.197], [-7.092, 3.74, 14.196], [-8.723, 2.094, 15.884], [-2.188, 5.107, 15.864], [-2.187, 2.04, 15.909], [-11.967, 2.073, 15.9], [-5.483, 2.075, 15.904], [-12.027, 5.151, 15.96], [-8.721, 5.178, 15.981], [-5.424, 5.146, 15.962], [-0.569, 0.502, 17.642], [-10.37, 0.572, 17.645], [-7.074, 0.572, 17.648], [-3.807, 0.506, 17.643], [-0.568, 3.603, 17.64], [-10.358, 3.6, 17.642], [-7.08, 3.602, 17.659], [-3.811, 3.598, 17.642], [-2.191, 5.131, 19.421], [-12.0, 5.144, 19.397], [-8.721, 5.161, 19.395], [-5.437, 5.142, 19.414], [-2.19, 2.055, 19.396], [-11.997, 2.07, 19.403], [-8.721, 2.083, 19.419], [-5.443, 2.073, 19.422], [-3.812, 3.602, 21.188], [-0.56, 3.606, 21.154], [-10.355, 3.619, 21.155], [-7.08, 3.621, 21.156], [-3.814, 0.527, 21.163], [-0.556, 0.524, 21.154], [-10.353, 0.528, 21.128], [-7.083, 0.529, 21.157], [-5.445, 2.061, 22.938], [-2.181, 2.058, 22.94], [-12.0, 2.088, 22.885], [-8.716, 2.092, 22.888], [-5.45, 5.16, 22.937], [-2.184, 5.154, 22.943], [-11.988, 5.128, 22.89], [-8.718, 5.133, 22.89]]}}], "notes_on_the_results": {"notes": ["in 1 of its 2 cells the two crystals have mixed, so the interface isn't abrupt: the barrier there is that of the mixed layer found, and not of the contact's own crystal and face, and the interface energy includes the heat of that reaction, as far as this thin cell and short search let it go"]}, "run_times": ["structure search with the learned potential PET-MAD, 5 runs (90 to 192 atoms): 501 to 1,136 s each on 16 vCPUs (AMD EPYC).", "r²SCAN relaxation in our DFT code (192 atoms): 787 s on 60 vCPUs (Intel Xeon).", "r²SCAN single point in our DFT code (192 atoms): 985 s on 60 vCPUs (Intel Xeon).", "r²SCAN relaxation in our DFT code (146 atoms): 292 s on 16 vCPUs (Intel Xeon).", "r²SCAN single point in our DFT code (146 atoms): 201 s on 16 vCPUs (AMD EPYC)."]}